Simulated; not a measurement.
{"formula": "CuAl2S4", "space_group": "I-42m", "property": "relaxed structure and formation energy", "method": {"name": "r²SCAN", "program": "dft", "known_error": "On compounds other than oxides and halides in our tests, it missed measured formation enthalpies by 0.06 eV per atom and volumes by 1.6% on average. Its competing phases and elements may have used any of our builds. Put on one zero, their energies agreed within 0.13 meV per atom in nine of ten, but about one magnetic run in fifty ended in another state."}, "notes": ["A learned potential took the relaxation's first steps, and DFT finished it. No distortion of lower symmetry was looked for, except any that an order of spins or orbitals brings, so the crystal may be unstable against one.", "The hull is built from a list of measured and predicted phases of these elements, in the same method. Most of those were relaxed by a learned potential and then loosely by DFT, which in a few left the potential's cell as it was.", "In our tests the cohesive energies of 22 transition metals missed by 0.4 eV per atom on average, and a compound carries its elements' errors in proportion.", "The states at the Fermi level are averaged over about 0.1 eV.", "The formation energy is relative to fcc Cu, fcc Al and orthorhombic S₈.", "r²SCAN can give a metal moments that are too large, or that the real one lacks, and can choose the wrong order."], "caution": "Some of these results are doubtful; see the notes after them.", "values": {"formation_energy_eV_per_atom": -0.93, "energy_above_hull_meV_per_atom": 75, "cohesive_energy_eV_per_atom": 4.2, "band_gap_eV": 0.0, "states_at_fermi_level_per_eV_per_atom": 0.43, "unenhanced_sommerfeld_coefficient_mJ_per_K2_per_mol_of_atoms": 1.01, "density_g_per_cm3": 2.88, "volume_Å3_per_atom": 20.27, "magnetic_order": "ferromagnetic", "kind_of_order_is_decided_in_this_method": false, "net_moment_μB_per_formula_unit": 1.0, "dimensions_of_bonding": 3, "is_polar": false, "nearest_neighbours_Å": {"Al–S": 2.26, "Cu–S": 2.29}, "neighbours": {"Cu": "4 S at 2.29 Å [CuS₄ tetrahedron]", "Al": "4 S at 2.26 Å [AlS₄ tetrahedron, angles 105 to 112°]", "S": "2 Al at 2.26 Å and 1 Cu at 2.29 Å"}, "shortest_distances_of_other_pairs_Å": {"Al–Al": 3.59, "Cu–Al": 3.74}, "lowest_mixture_of_other_formulas": [{"formula": "CuAl5S8", "space_group": "F-43m", "share_of_atoms": 0.5, "formation_energy_eV_per_atom": -1.177, "structure_is_from": "the Materials Project"}, {"formula": "CuAlS2", "space_group": "I-42d", "share_of_atoms": 0.429, "formation_energy_eV_per_atom": -0.971, "structure_is_from": "the Materials Project"}, {"formula": "S", "share_of_atoms": 0.071}], "energy_above_that_mixture_meV_per_atom": 75}, "structure": {"cell": {"a": 5.079, "c": 11}, "sites": [["Cu", "2a", 0, 0, 0], ["Al", "4d", 0, 0.5, 0.25], ["S", "8i", 0.2448, 0.2448, 0.3749]], "relaxed_in": "r²SCAN", "before_relaxation": {"source": "a calculated one from the Alexandria database", "space_group": "I-42m", "cell": {"a": 5.075, "c": 11.167}, "sites": [["Cu", "2a", 0, 0, 0], ["Al", "4d", 0, 0.5, 0.25], ["S", "8i", 0.243, 0.243, 0.3752]]}}, "notes_on_the_results": {"notes": ["Through its 4 S, Cu shares corners with 8 Al. Through its 4 S, Al shares corners with 4 Cu and 4 Al (Al–S–Al 105°).", "Another structure of this formula, one from OQMD in space group Fd-3m, lies 28 meV per atom below the crystal. That structure has a formation energy of −0.958 eV per atom and 17.3 Å³ per atom, and is listed with 14 atoms in its primitive cell. On its own mesh of k-points, that structure's gap is zero in r²SCAN.", "The magnetic order is undecided, since the lowest states are too close to rank with confidence."]}, "run_times": {"relaxation_and_ground_state": ["The learned potential PET-MAD, first guess at the structure, which DFT may not use (7 atoms): 16 s on 4 vCPUs (AMD EPYC).", "r²SCAN single point, 10 runs: from 6 s (7 atoms, 245 k-points, light settings) to 21 s (7 atoms, 600 k-points, spin-polarised) on 4 vCPUs (AMD EPYC), summing to 1.7 min.", "r²SCAN single point, 4 runs (spin-polarised): from 8 s (14 atoms, 128 k-points, light settings) to 31 s (28 atoms, 128 k-points, light settings) on 16 vCPUs (AMD EPYC), summing to 65 s.", "r²SCAN relaxation, 2 runs (spin-polarised, 4 steps): 9 s (7 atoms, 256 k-points) and 20 s (14 atoms, 300 k-points) on 16 vCPUs (AMD EPYC).", "r²SCAN single point with band energies (7 atoms, 600 k-points, bands at 153 k-points, spin-polarised): 15 s on 16 vCPUs (AMD EPYC).", "r²SCAN single point with band energies (7 atoms, 600 k-points, bands at 17 k-points, spin-polarised): 24 s on 4 vCPUs (AMD EPYC).", "Together these used 39 vCPU-minutes."]}}